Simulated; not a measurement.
{"formula": "Ba2Pt6SnB", "space_group": "R-3m", "property": "Mössbauer parameters", "of": {"nucleus": "119Sn"}, "method": {"name": "r²SCAN", "program": "dft", "known_error": "In our tests its isomer shifts missed 27 measured ones by 0.12 mm/s on average, and its splittings were typically a quarter off, and too large for tin(II)."}, "notes": ["The parameters are for atoms at rest. Velocities are for the γ ray of 23.87 keV. The splitting has the sign of eQVzz, for the excited level's tabulated quadrupole moment Q of −132 mb (Stone, IAEA, INDC(NDS)-0833, 2021).", "The isomer shift is against CaSnO₃ or SnO₂, from the density at the nucleus by a straight line that is fitted to the measured shifts of 27 sites. How well it ranks similar crystals hasn't been tested.", "Spin–orbit coupling is left out, which can move the gradients at and beside Pt and Sn. In our tests it moved some heavy elements' by next to nothing, and Bi's in Bi₂Se₃ by over half."], "structure": {"cell": {"a": 6.046, "c": 19.283}, "sites": [["Ba", "6c", 0, 0, 0.2825], ["Pt", "18h", 0.1542, 0.8458, 0.112], ["Sn", "3a", 0, 0, 0], ["B", "3b", 0, 0, 0.5]], "relaxed_in": "r²SCAN", "starting_structure": "a calculated one from the Alexandria database"}, "values": {"sites": {"Sn": {"isomer_shift_mm_per_s": 1.5, "quadrupole_splitting_mm_per_s": 1.5, "Vzz_1e21_V_per_m2": -18.1, "asymmetry": 0, "Vzz_axis": "along c"}}}, "ground_state": {"method": "r²SCAN", "program": "dft", "energy_above_hull_meV_per_atom": 34, "magnetic_order": "none"}, "notes_on_the_results": {"notes": ["By Löwdin's projections, Sn's valence shell holds 1.28 s and 2.78 p electrons, of which the p orbital along the axis of Vzz holds 1.08 electrons, and the two across it 0.85 each on average. These counts move charge from anions to cations, so they compare only between sites with like neighbours, and to about 0.03 electron. In our tests such counts followed large changes of a gradient, but not always those of about 10%. In a few test crystals an s electron was worth about +3.6 mm/s of shift, and a p electron −0.4."]}, "run_times": {"this_property": ["r²SCAN single point with electric field gradients, 2 runs (10 atoms): 12 s (11×11×11 k-mesh) and 17 s (1,960 k-points) on 16 vCPUs (AMD EPYC).", "r²SCAN single point (10 atoms, 448 k-points): 22 s on 4 vCPUs (AMD EPYC).", "Together these used 9.2 vCPU-minutes."]}}